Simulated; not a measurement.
{"fragment": "SiH3Cl", "formula": "SiH3Cl", "covered_by": "CH2CHCH2*, 4 in the cell, or 2.5 a nm²", "face": "IrSi(011)", "about": "Part of a network of reactions for the thermal atomic layer deposition of IrSi on itself. The slab was cut from the crystal at rev-vdW-DF2's lattice (a = 5.556, b = 3.295, c = 6.265 Å), and is 7.4 Å thick, with its lowest 50% of atoms held and Si outermost. In rev-vdW-DF2 it had the lowest surface energy, by only 1 to 3%, of 38 endings of 9 low-index faces that aren't polar, each in its smallest cell, at chemical potentials midway between those of the film's equilibria with its two neighbouring solids. In rev-vdW-DF2's tests of this slab with Cl, CO and an adatom, a finer k-mesh than the energies' moved an energy of adsorption by up to 0.03 eV (1.6%), and more held layers by 0.07 eV (4.1%), where the percentages are of those energies' mean size.", "method": "Plane-wave PAW DFT in our DFT code. rev-vdW-DF2 made the structures and vibrations, from starts that learned potentials proposed, and r²SCAN+rVV10, optB88-vdW and RPBE are single points on those structures. optB88-vdW is close kin to rev-vdW-DF2, so their agreement shows little. RPBE has no dispersion, so it binds large fragments too weakly, to the slab and to each other. A star marks what is adsorbed. Energies are electronic, with no zero-point energy unless they say so. PET-MAD ran with D3 dispersion. The slab is Ir48Si48, with its lowest 48 atoms held, in a cell of 1.57 nm² by 27.5 Å, with a dipole correction. Its k-mesh is 2×2 shifted for structures and 2×2 shifted for energies, which are extrapolated from a Gaussian smearing of 0.2 eV. Each energy had a search for lower electronic states. rev-vdW-DF2's also tested for a magnet, and the other methods have spin only where it found one. In a bond or a structure the slab's atoms are marked (s) and the layer's (l), and z is from the slab's highest atom under the layer alone. Atoms count as bonded within 1.22 times the sum of their covalent radii plus 0.1 Å, and hollows of different stacking aren't told apart. Wavenumbers are with the slab held still, so by the reduced mass the stretch of a bond to one of its atoms is too low, by up to about half where that atom is much the lighter. The layer is held still too, so the stretch of a heavy atom's bond to one of its light atoms can be several times too low. The layer's copies are spectators, and whatever the equation names is added to them. Every structure has that same count, which stay whole on the slab but are arranged anew, and its energy is taken against the layer alone, as its own search arranged it, which needn't be the lowest way. What is added can squeeze the spectators into the rest of a small cell, which can cost more than on a wide face at this coverage. Only a metal atom that is added, bare or in a complex, may bond to spectators, and not if one of its ligands is their like. Any other bond to one counts as another species, and so as another step. Whether such a layer would form, or last at a process's temperature, isn't tested here.", "the_layer_alone_in_rev-vdW-DF2": {"copies_by_their_bonds": {"C to 1 Ir; C to 1 Si (×2)": 4}}, "known_errors": ["Against 9 binding energies of H, O and small molecules on Ru, Rh and Ir, derived from measurements, the mean absolute error was 0.33 eV (29% of the mean size) in rev-vdW-DF2, 0.49 (43%) in r²SCAN+rVV10, 0.33 (29%) in optB88-vdW and 0.29 (25%) in RPBE. In rev-vdW-DF2, all of them were too strong. RPBE's error is mostly that of NH₃ and two alkanes, which it binds too weakly or not at all. In rev-vdW-DF2, 7 differences between them of over 0.2 eV (0.61 on average) were 25% off, and 100% had the right sign. So rev-vdW-DF2 missed our pass mark (0.2 eV and 25%, with differences under 50% off and 85% right in sign). Trends between faces are barely tested. No measured case had a halogen, a precursor or a large ligand, or was on Mo or a compound.", "That check is of clean faces. Among spectators only two values were checked, water's binding among O on Ru and CO's barrier to burning among O on Rh (with 0.44 of a layer, against the measured 0.5), and the mean absolute error was 0.18 eV (20% of the mean size) in rev-vdW-DF2, 0.33 (37%) in r²SCAN+rVV10, 0.18 (21%) in optB88-vdW and 0.27 (30%) in RPBE. These are too few for a pass.", "A lower arrangement may exist. A fragment that is no step's reactant has seldom had such a start.", "Of 161 random states and tops on covered faces, a search twice as long from another seed found one lower by over 0.1 eV for 29 (18%), by 1.12 eV at most, and only a higher one for 25. It found one for 1 of the 2 that had none.", "In 14 random cases with no spin in the narrower cells, VASP's r²SCAN+rVV10 gave the saddles' heights over their two ends within 0.008 eV of this program's on average (1.0% of their mean size), and 0.04 eV at worst."], "search": "The learned potential PET-MAD relaxed 56 starts, and then 32 changes to the lowest. The starts brought the free molecule down onto the layer or into a hole in it, or took its poses from the clean face, so a lower form may lie behind a barrier. One more had DFT's state on the clean face, held while the spectators settled. Some were set aside, as it broke up (3 starts). Another learned potential relaxed the lowest again. DFT relaxed 5 of the proposed structures.", "reaction": "SiH3Cl(g) → SiH3Cl*", "its_energy_eV": {"covered": {"rev-vdW-DF2": -0.31, "r²SCAN+rVV10": -0.32, "optB88-vdW": -0.41, "RPBE": 0.2, "range": "0.61 eV, 197% of their mean size (0.10 eV without RPBE)", "signs": "differ, but only by RPBE's"}, "clean": {"rev-vdW-DF2": -0.39, "r²SCAN+rVV10": -0.46, "optB88-vdW": -0.43, "RPBE": 0.2}}, "rise_from_the_clean_face_eV": {"rev-vdW-DF2": 0.08, "r²SCAN+rVV10": 0.13, "optB88-vdW": 0.02, "RPBE": 0.0, "range": "0.13 eV, of values near zero (0.11 eV without RPBE)", "signs": "too near zero to tell"}, "in_rev-vdW-DF2": {"bonded": "it lies clear of the slab", "bonded_on_the_clean_face": "no bond to the slab", "bonds_to_the_slab_Å": "none, and the nearest contact is 3.26 Å", "own_bonds_Å": {"Si1–H2": 1.49, "Si1–H3": 1.49, "Si1–H4": 1.49, "Si1–Cl5": 2.07}, "bader_charge_e": -0.02, "bader_charges_e": {"Si1": 2.67, "H2": -0.64, "H3": -0.65, "H4": -0.65, "Cl5": -0.76}, "work_function_eV": {"the_layer_alone": 4.29, "with_it": 4.44}, "wavenumbers_cm-1": "26 37 42 71 82 172 513 643 655 902 918 921 2143 2178 2186", "to_the_nearest_spectators_Å": ["Si1–H(l) 2.79", "Cl5–H(l) 2.98", "Si1–H(l) 3.16"], "structure_Å": "Si1 0.00 0.00 3.61; H2 0.02 0.17 2.13; H3 -0.81 -1.19 4.00; H4 1.38 -0.11 4.16; Cl5 -0.89 1.68 4.44; H(l) 1.52 -1.85 2.18; H(l) -0.83 3.97 2.53; H(l) -2.86 -0.59 2.41"}, "doubts": ["Some of these results are doubtful; see the notes after them."], "notes_on_the_results": {"doubts": ["In rev-vdW-DF2 4 of 5 starts of SiH3Cl* on the clean face didn't stay as they were. The lowest of those became SiH2* + Cl* + H*, 1.95 eV below the given state, which may be short-lived."]}, "run_times": ["a search for a fragment's layers with the learned potential PET-MAD (208 atoms): 10,047 s on 16 vCPUs (AMD EPYC).", "anneals by molecular dynamics, and relaxations with a learned potential, and not DFT (128 atoms): 137 s on one shared H100.", "relaxations with a learned potential, and not DFT, 2 runs (128 to 133 atoms): 2 s each on one shared H100.", "rev-vdW-DF2 relaxation of a slab in our DFT code, 9 runs (128 to 133 atoms): 119 to 1,533 s each on 16 vCPUs (AMD EPYC, Intel Xeon).", "rev-vdW-DF2 single point on a slab in our DFT code, with a search for lower electronic states, 4 runs (128 to 133 atoms): 56 to 772 s each on 16 vCPUs (AMD EPYC, Intel Xeon).", "a search for a fragment's poses with the learned potential PET-MAD (101 atoms): 256 s on 16 vCPUs (Intel Xeon).", "a search for a fragment's poses among spectators with the learned potential PET-MAD (133 atoms): 623 s on 16 vCPUs (Intel Xeon).", "a search for spectators' places around a held fragment with the learned potential PET-MAD (133 atoms): 187 s on 16 vCPUs (AMD EPYC).", "r²SCAN+rVV10 single point on a slab in our DFT code, with a search for lower electronic states, 2 runs (128 to 133 atoms): 158 to 270 s each on 16 vCPUs (AMD EPYC, Intel Xeon).", "optB88-vdW single point on a slab in our DFT code, with a search for lower electronic states, 2 runs (128 to 133 atoms): 45 to 129 s each on 16 vCPUs (AMD EPYC, Intel Xeon).", "RPBE single point on a slab in our DFT code, with a search for lower electronic states, 2 runs (128 to 133 atoms): 30 to 44 s each on 16 vCPUs (AMD EPYC, Intel Xeon).", "rev-vdW-DF2 force constants of an adsorbate by finite differences in our DFT code (133 atoms): 700 s on 16 vCPUs (AMD EPYC)."]}